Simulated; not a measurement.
{"formula": "CrFe2As6", "space_group": "P2/m", "property": "Bader charges", "method": {"name": "r²SCAN, with Bader's analysis of the density", "program": "our DFT code", "known_error": "In our tests on over 100 crystals, our DFT code's and VASP's mean charges of an element differed by 0.01 e in the median, and by about 0.3 e at most, in perchlorates, where our DFT code's match a calculation with all the electrons."}, "notes": ["Sites are numbered by element in the order of the structure's list, and are given only where an element's atoms differ by 0.05 e or more.", "A Bader charge is not an oxidation state: in a salt it's usually smaller, and in an alloy it also counts how the atoms share the space.", "Our own script averages the atoms' charges, and gives any maximum of the density on a bond between two like atoms of a non-metal or metalloid to those atoms.", "Electrons between the atoms, as in an electride, count as an atom's unless the density has a maximum there.", "The remaining notes are on the crystal's structure and ground state.", "r²SCAN puts the magnetic metals Cr, Fe and Co too low in energy beside many of their compounds, so one that has been made can seem unstable, most of all where that element is among its competing phases.", "r²SCAN can give a metal moments that are too large, or that the real one lacks, and can choose the wrong order."], "caution": "The crystal's structure or ground state is in some doubt; see the notes after the results.", "values": {"mean_charges_e": {"Cr": 0.91, "Fe": 0.37, "As": -0.28}, "charges_of_unlike_sites_e": {"As1": -0.18, "As2": -0.28, "As3": -0.28, "As4": -0.18, "As5": -0.37, "As6": -0.37}, "mean_basin_volumes_Å3": {"Cr": 10.8, "Fe": 10.9, "As": 18.6}}, "structure": {"cell": {"a": 5.324, "b": 2.953, "c": 18.356, "beta": 90.01}, "sites": [["Cr", "2m", 0.0001, 0, 0.6687], ["Fe", "1a", 0, 0, 0], ["Fe", "1h", 0.5, 0.5, 0.5], ["Fe", "2n", 0.4963, 0.5, 0.8377], ["As", "2m", 0.1799, 0, 0.1183], ["As", "2m", 0.1811, 0, 0.458], ["As", "2m", 0.18, 0, 0.7953], ["As", "2n", 0.3208, 0.5, 0.956], ["As", "2n", 0.3355, 0.5, 0.2834], ["As", "2n", 0.3368, 0.5, 0.6215]], "relaxed_in": "r²SCAN", "starting_structure": "a calculated one from the Materials Project"}, "ground_state": {"method": "r²SCAN", "program": "our DFT code", "energy_above_hull_meV_per_atom": 20, "magnetic_order": "antiferromagnetic"}, "notes_on_the_results": {"notes": ["The remaining notes are on the crystal's structure and ground state.", "In its magnetic order, a distortion shifts atoms by up to 0.01 Å, which is averaged out in the structure that is given."]}, "run_times": {"this_property": ["Our DFT code, r²SCAN single point with Bader charges (36 atoms, 180 k-points, spin-polarised): 26 min on 16 vCPUs (Intel Xeon)."]}}